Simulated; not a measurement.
{"formula": "Tl2BiScS4", "space_group": "P2/m", "property": "electric field gradients and quadrupole couplings", "method": {"name": "r²SCAN+rVV10", "program": "dft", "known_error": "In our tests on 74 crystals, 83 quadrupole couplings of various elements lay typically 10% from the measured ones, and within 25% four times in five, though small ones can be far off."}, "notes": ["The gradients are for atoms at rest. Vzz is the tensor's principal value of largest size. A coupling is the size of eQVzz/h, for the isotope's tabulated quadrupole moment Q (Stone, IAEA, INDC(NDS)-0833, 2021, and for Bi arXiv:2503.19488). A site's number counts its element's sites in the structure's order. The gradients are calculated with harder PAW data than usual, which can change the gradients at elements other than Bi by about a tenth.", "Spin–orbit coupling is left out, which can move the gradients at and beside Tl and Bi. In our tests it moved some heavy elements' by next to nothing, and Bi's in Bi₂Se₃ by over half.", "The remaining notes are on the crystal's structure and ground state.", "Without spin–orbit coupling, the gap in r²SCAN+rVV10 of a compound of Pb, Bi or Po can be far wider than the real one, as it is in PbTe and Bi₂Te₃.", "With spin–orbit coupling a gap in r²SCAN+rVV10 is usually too narrow, so it needn't be nearer the real one than the gap without."], "values": {"sites": {"Tl1": {"Vzz_1e21_V_per_m2": -6.74, "asymmetry": 0.03}, "Tl2": {"Vzz_1e21_V_per_m2": -8.89, "asymmetry": 0.0}, "Bi": {"Vzz_1e21_V_per_m2": 3.25, "asymmetry": 0.12, "Vzz_axis": "at 44° to its shortest bond (to S)", "isotope": "209Bi", "quadrupole_coupling_size_MHz": 33.1, "highest_NQR_line_MHz": 5.51}, "Sc": {"Vzz_1e21_V_per_m2": 0.85, "asymmetry": 0.26, "isotope": "45Sc", "quadrupole_coupling_size_MHz": 4.5, "highest_NQR_line_MHz": 0.957}, "S1": {"Vzz_1e21_V_per_m2": -4.48, "asymmetry": 0.28, "isotope": "33S", "quadrupole_coupling_size_MHz": 7.51, "highest_NQR_line_MHz": 3.81}, "S2": {"Vzz_1e21_V_per_m2": 4.49, "asymmetry": 0.03, "isotope": "33S", "quadrupole_coupling_size_MHz": 7.53, "highest_NQR_line_MHz": 3.77}}}, "structure": {"cell": {"a": 6.872, "b": 3.921, "c": 7.717, "beta": 106.79}, "sites": [["Tl", "1a", 0, 0, 0], ["Tl", "1e", 0.5, 0.5, 0], ["Bi", "1f", 0, 0.5, 0.5], ["Sc", "1g", 0.5, 0, 0.5], ["S", "2m", 0.2544, 0, 0.704], ["S", "2n", 0.2855, 0.5, 0.3057]], "relaxed_in": "r²SCAN+rVV10", "starting_structure": "a calculated one from the Alexandria database"}, "ground_state": {"method": "r²SCAN+rVV10", "program": "dft", "energy_above_hull_meV_per_atom": 15, "magnetic_order": "none"}, "notes_on_the_results": {"notes": ["By Löwdin's projections, Bi's p orbital along the axis of Vzz holds 0.71 electrons, and the two across it 0.72 each on average. These counts move charge from anions to cations, so they compare only between sites with like neighbours, and to about 0.03 electron. In our tests an imbalance of under 0.2 electron followed the gradient poorly."]}, "run_times": {"this_property": ["r²SCAN+rVV10 single point with electric field gradients (8 atoms, 200 k-points, 800 eV cutoff): 33 s on 4 vCPUs (AMD EPYC).", "r²SCAN+rVV10 single point (8 atoms, 200 k-points): 30 s on 4 vCPUs (Intel Xeon).", "Together these used 4.2 vCPU-minutes."]}}